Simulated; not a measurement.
{"property": "hyperfine couplings of a paramagnetic defect, as ESR and ENDOR would see them", "host": "hafnon, HfSiO₄", "formula": "HfSiO4", "defect": "La on a site of Hf next to Y on a site of Hf", "symbol": "La_Hf–Y_Hf", "charge": 0, "spin_S": "1", "method": "Every coupling is calculated by DFT, and not measured, in the plane-wave PAW program VASP 6.6.1 (a patched build), with the tensors as in Szász, Hornos, Marsman and Gali (Phys. Rev. B 88, 075202). Each is under its method's name: the screened hybrid HSE06; DD-PBE0, an unscreened hybrid with a share of 1/ε∞ = 0.269 of exact exchange (with ε∞ from r²SCAN in our DFT code); the meta-GGA r²SCAN; or the GGA PBEsol. With less exact exchange a trapped carrier tends to spread further. The cell has 180 sites, on r²SCAN's lattice from our DFT code, with the Γ point alone, a cutoff of 400 eV and the PAW files Hf_sv, La_GW, O, Si_GW and Y_sv. The starting structure and the spin came from an earlier search over sites, shapes and spins, in r²SCAN and HSE06 in our DFT code. HSE06 relaxed it at that spin, aiming at forces under 0.05 eV/Å. Each method was then made self-consistent at that one structure and spin, from HSE06's orbitals. The contact term includes VASP's perturbative term for the core's polarisation at O, which VASP finds with a GGA's potential in every method. It leaves out the frozen core's polarisation at Hf, La, Si and Y. No quadrupole coupling is given for La and Hf, as the field gradient there depends too much on the PAW file or on spin–orbit coupling. No zero-field splitting is given, since this method can't give one for spins on heavier atoms or on separate anions. The calculation is scalar-relativistic, with no spin–orbit coupling, and so has no g shift and no orbital term. It has no vibrations either. Nuclear spins, moments and abundances are from EasySpin's table, after Stone (IAEA INDC(NDS)-0658 and 0650).", "lab_check": "For nuclei other than transition-metal guests' own, the method passed its check against 73 measured couplings of 45 centres: HSE06's median error in a coupling's size was 7%, with 65 within 30%. DD-PBE0's was 7%, r²SCAN's 10% and PBEsol's 19%. HSE06's median error in 16 measured quadrupole couplings' sizes was 8%, and 58 of 71 centres had the point group of their source's model. Signs weren't checked, and many of the measured values were read from abstracts or from others' tables. Another 8 measured centres have no finished calculation.", "known_error": "In tests in HSE06 on a few centres, the largest coupling of the atom with the most spin changed by up to 7% in a cell twice as large (5 centres, in SiC, AlN, Si₃N₄ and HfO₂), by up to 3% with a higher cutoff and finer grids (9 centres), and by under 1% when relaxed further (10). In the first two of those tests, weaker couplings changed by up to 11% and 6%. All of those were at the Γ point. For five more centres in smaller cells of InGaZnO₄, In₂O₃ and ZnO, three of them at a mean-value point, the higher cutoff and finer grids changed none by over 4%. In narrower gaps the spin reaches further, and the errors are larger: for Se⁺ in Si, in PBEsol, 512 sites on a mesh changed the nearest Si's coupling by about 20%, and a weaker one by over a factor of two. Each PAW file was tested on a few small radicals or free ions, against all-electron X2C in PySCF in the same functional, with the coupling's operator by our own code. Each isotope below has VASP's error in a for the worst test with s-like spin, and for the worst with pure p or d spin, whose a comes from polarisation alone, where there was such a test. Those errors are percentages of the all-electron HSE06 value, and a positive one lies on the side away from zero. With p or d spin, much of r²SCAN's and PBEsol's difference from HSE06 in a is this error in the core's treatment, so b and the atoms' spins compare the functionals more fairly. The field gradients weren't tested in that way. Quadrupole couplings of B, Zn, Ga, Ge and In may be somewhat off. Searching 61 defects again, with three times the random moves, found a lower state at 7 of their 183 stable charges (4%).", "definitions": "Couplings are for H = S·A·I, with the state's whole spin S, and include the sign of the isotope's magnetic moment. The isotropic part a is the contact term. The axial part b is half of the dipolar principal value of largest size, so an axial tensor has a + 2b along its axis and a − b across it. At g = 2, 28.0 MHz splits a line by 1 mT. Vzz is the electric field gradient's principal value of largest size, and η is |Vxx − Vyy|/|Vzz|. In the methods other than HSE06, b and Vzz are from the principal values whose axes lie nearest to HSE06's. An atom's spin is the net spin, in electrons, of all the space that is nearer to it than to any other atom, so a vacancy's is shared among its neighbours. The parts by angular momentum are those within its PAW sphere, which misses much of a diffuse orbital and can take in some of a neighbour's. Places are in Å from the defect's middle. They and the axes are in the Cartesian frame of the primitive cell below. A small v is a vacancy.", "notes": ["The atom with the most spin lies 4.8 Å from the defect, so the defect's images in the next cells may have helped to set its place."], "structure_in_HSE06": {"in_words": "One La lies on an 8-fold site of Hf, with 8 O at 2.29 to 2.48 Å. One Y lies on an 8-fold site of Hf, with 8 O at 2.19 to 2.60 Å. Those two atoms are 3.67 Å apart.", "atoms_as_element_x_y_z_spin": ["La -1.66 -0.03 0.79 0.02", "Y 1.66 0.03 -0.79 0.00", "O -0.48 -0.04 -1.27 0.03", "O 3.84 0.01 -1.03 0.01", "O 1.63 2.19 -0.30 0.00", "O 1.63 -2.14 -0.29 0.00", "O 0.68 0.02 1.27 0.36", "O -3.91 0.01 1.20 0.02", "O 1.66 1.29 -2.72 0.00", "O -1.65 2.26 0.45 0.00", "O 1.69 -1.24 -2.73 0.00", "O -1.68 -2.45 0.51 0.09", "O -1.62 -1.25 2.93 0.00", "O -3.00 0.00 -1.27 0.02", "O -1.63 1.31 2.88 0.01", "O 2.99 0.02 1.45 0.46", "Si 1.64 0.03 -3.72 0.00", "O -1.40 -4.80 0.03 0.56", "O -0.48 -6.53 -1.10 0.33"]}, "spin_on_all_atoms_by_element": {"HSE06": {"Hf": -0.03, "La": 0.02, "O": 2.05, "Si": -0.03, "Y": 0.0}, "DD-PBE0": {"Hf": -0.03, "La": 0.02, "O": 2.05, "Si": -0.04, "Y": 0.0}, "r²SCAN": {"Hf": -0.03, "La": 0.02, "O": 2.04, "Si": -0.03, "Y": 0.0}, "PBEsol": {"Hf": -0.02, "La": 0.03, "O": 2.01, "Si": -0.02, "Y": 0.0}}, "isotopes": {"¹³⁹La": {"I": "7/2", "γ/2π_MHz/T": 6.061, "Q_barn": 0.2, "natural_abundance_percent": 99.91, "tests_on_radicals": {"with pure d spin": "none", "with s-like spin": {"all_electron_a_in_HSE06_MHz": 2920, "VASP's_error_percent": {"HSE06": -8, "r²SCAN": -11, "PBEsol": -17}}, "VASP's_error_in_b_in_HSE06_percent": -2}}, "⁸⁹Y": {"I": "1/2", "γ/2π_MHz/T": -2.095, "natural_abundance_percent": 100.0, "tests_on_radicals": {"with pure d spin": "none", "with s-like spin": {"all_electron_a_in_HSE06_MHz": -782, "VASP's_error_percent": {"HSE06": 3, "r²SCAN": 4, "PBEsol": 3}}, "VASP's_error_in_b_in_HSE06_percent": 8}}, "¹⁷O": {"I": "5/2", "γ/2π_MHz/T": -5.774, "Q_barn": -0.0256, "natural_abundance_percent": 0.038, "tests_on_radicals": {"with s-like spin": {"all_electron_a_in_HSE06_MHz": -275, "VASP's_error_percent": {"HSE06": 3, "r²SCAN": 15, "PBEsol": 6}}, "with pure p spin": {"all_electron_a_in_HSE06_MHz": -58.8, "VASP's_error_percent": {"HSE06": 5, "r²SCAN": 69, "PBEsol": 19}}, "VASP's_error_in_b_in_HSE06_percent": 2}}, "²⁹Si": {"I": "1/2", "γ/2π_MHz/T": -8.465, "natural_abundance_percent": 4.6832, "tests_on_radicals": {"with s-like spin": {"all_electron_a_in_HSE06_MHz": -416, "VASP's_error_percent": {"HSE06": 1, "r²SCAN": -5, "PBEsol": 2}}, "with pure p spin": {"all_electron_a_in_HSE06_MHz": -145, "VASP's_error_percent": {"HSE06": 3, "r²SCAN": -15, "PBEsol": 8}}, "VASP's_error_in_b_in_HSE06_percent": -1}}, "¹⁷⁷Hf": {"I": "7/2", "γ/2π_MHz/T": 1.728, "Q_barn": 3.37, "natural_abundance_percent": 18.6, "tests_on_radicals": {"with pure d spin": "none", "with s-like spin": {"all_electron_a_in_HSE06_MHz": 511, "VASP's_error_percent": {"HSE06": 10, "r²SCAN": 10, "PBEsol": 12}}, "VASP's_error_in_b_in_HSE06_percent": -7}}}, "about_the_shells": "No symmetry was imposed on the runs. The approximate point group has those of the crystal's operations that keep the nearby atoms within 0.07 Å (0.2 Å in a flexible network, if its bonds match), and the main spins and their couplings within 15%, in HSE06 or on a mesh if one was run. Spins and tensors are averaged over it, since the supercell and its k-point often have less symmetry than the defect. Where they split like nuclei by more than that, the group found is too low. A shell is the nuclei of one element that lie about as far from the defect's middle and whose principal values match within about 5% of the largest, by symmetry or by chance. Its values are their mean, and its place, neighbours and axis are those of one of them. Only the defect's own atoms, those with the most spin and the most strongly coupled are given, and none that lies nearly as close to the defect's image in the next cell. The values are for one frozen structure, whose spin can be gathered on fewer atoms than ESR finds. A real centre that hops or tunnels between like distortions shows their average, and one on another of the host's sites may differ.", "approximate_point_group": "C1", "shells": [{"nucleus": "¹³⁹La", "count": 1, "role": "the defect's own", "place_Å": "-1.66 -0.03 0.79", "from_the_nearest_atom_with_the_most_spin_Å": 4.84, "neighbours": "8 O at 2.29 to 2.48 Å", "spin_on_each_atom": {"HSE06": 0.017, "DD-PBE0": 0.017, "r²SCAN": 0.021, "PBEsol": 0.025}, "spin_in_its_sphere_in_HSE06": {"s": 0.002, "p": 0.018, "d": -0.003, "f": 0.002}, "isotropic_a_MHz": {"HSE06": 22.1, "DD-PBE0": 24.2, "r²SCAN": 28.5, "PBEsol": 5.59}, "axial_b_MHz": {"HSE06": 16.4, "DD-PBE0": 15.7, "r²SCAN": 19.2, "PBEsol": 19.1}, "principal_values_in_HSE06_MHz": [54.8, 12.3, -0.73], "axis_of_b_in_HSE06": "0.99 0.05 0.11"}, {"nucleus": "⁸⁹Y", "count": 1, "role": "the defect's own", "place_Å": "1.66 0.03 -0.79", "from_the_nearest_atom_with_the_most_spin_Å": 5.77, "neighbours": "8 O at 2.19 to 2.60 Å", "spin_on_each_atom": {"HSE06": -0.004, "DD-PBE0": -0.004, "r²SCAN": -0.002, "PBEsol": 0.0}, "spin_in_its_sphere_in_HSE06": {"s": -0.002, "p": 0.001, "d": -0.006, "f": 0.002}, "isotropic_a_MHz": {"HSE06": 4.27, "DD-PBE0": 4.53, "r²SCAN": 2.38, "PBEsol": 1.91}, "axial_b_MHz": {"HSE06": -0.95, "DD-PBE0": -0.94, "r²SCAN": -0.98, "PBEsol": -0.98}, "principal_values_in_HSE06_MHz": [5.58, 4.86, 2.36], "axis_of_b_in_HSE06": "0.98 0.01 -0.22"}, {"nucleus": "¹⁷O", "count": 1, "role": "the one with the most spin in HSE06", "place_Å": "-1.40 -4.80 0.03", "neighbours": "1 Si at 1.65 Å and 1 Hf at 2.09 Å", "spin_on_each_atom": {"HSE06": 0.561, "DD-PBE0": 0.572, "r²SCAN": 0.495, "PBEsol": 0.424}, "spin_in_its_sphere_in_HSE06": {"s": 0.011, "p": 0.481}, "isotropic_a_MHz": {"HSE06": -27.8, "DD-PBE0": -28.4, "r²SCAN": -38.8, "PBEsol": -15.2}, "core's_part_of_a_in_HSE06_MHz": 38.9, "axial_b_MHz": {"HSE06": -46.0, "DD-PBE0": -46.9, "r²SCAN": -40.7, "PBEsol": -33.8}, "principal_values_in_HSE06_MHz": [-120, 18.5, 17.9], "axis_of_b_in_HSE06": "-0.40 0.59 0.70", "quadrupole_coupling_eQVzz/h_MHz": {"HSE06": -9.29, "DD-PBE0": -9.55, "r²SCAN": -7.73, "PBEsol": -6.1}, "η_in_HSE06": 0.79}, {"nucleus": "¹⁷O", "count": 1, "place_Å": "2.99 0.02 1.45", "from_the_nearest_atom_with_the_most_spin_Å": 6.67, "neighbours": "1 Si at 1.62 Å, 1 Hf at 2.15 Å and 1 Y at 2.60 Å", "spin_on_each_atom": {"HSE06": 0.461, "DD-PBE0": 0.475, "r²SCAN": 0.365, "PBEsol": 0.314}, "spin_in_its_sphere_in_HSE06": {"s": 0.008, "p": 0.398}, "isotropic_a_MHz": {"HSE06": -16.3, "DD-PBE0": -16.9, "r²SCAN": -23.0, "PBEsol": -6.99}, "core's_part_of_a_in_HSE06_MHz": 32.1, "axial_b_MHz": {"HSE06": -37.9, "DD-PBE0": -39.1, "r²SCAN": -30.0, "PBEsol": -24.8}, "principal_values_in_HSE06_MHz": [-92.1, 21.9, 21.3], "axis_of_b_in_HSE06": "0.77 0.03 0.63", "quadrupole_coupling_eQVzz/h_MHz": {"HSE06": -8.18, "DD-PBE0": -8.51, "r²SCAN": -5.82, "PBEsol": -4.68}, "η_in_HSE06": 0.84}, {"nucleus": "¹⁷O", "count": 1, "place_Å": "-0.48 -6.53 -1.10", "from_the_nearest_atom_with_the_most_spin_Å": 2.26, "neighbours": "1 Si at 1.66 Å and 2 Hf at 2.18 to 2.29 Å", "spin_on_each_atom": {"HSE06": 0.326, "DD-PBE0": 0.324, "r²SCAN": 0.317, "PBEsol": 0.297}, "spin_in_its_sphere_in_HSE06": {"s": 0.009, "p": 0.283}, "isotropic_a_MHz": {"HSE06": -26.2, "DD-PBE0": -26.7, "r²SCAN": -31.0, "PBEsol": -16.4}, "core's_part_of_a_in_HSE06_MHz": 23.1, "axial_b_MHz": {"HSE06": -27.4, "DD-PBE0": -27.3, "r²SCAN": -26.3, "PBEsol": -23.7}, "principal_values_in_HSE06_MHz": [-80.9, 1.57, 0.87], "axis_of_b_in_HSE06": "-0.30 0.86 0.41", "quadrupole_coupling_eQVzz/h_MHz": {"HSE06": 4.02, "DD-PBE0": 4.02, "r²SCAN": 3.73, "PBEsol": 3.35}, "η_in_HSE06": 0.83}, {"nucleus": "¹⁷O", "count": 1, "place_Å": "0.68 0.02 1.27", "from_the_nearest_atom_with_the_most_spin_Å": 5.39, "neighbours": "1 Si at 1.60 Å, 1 Y at 2.29 Å and 1 La at 2.38 Å", "spin_on_each_atom": {"HSE06": 0.364, "DD-PBE0": 0.37, "r²SCAN": 0.306, "PBEsol": 0.268}, "spin_in_its_sphere_in_HSE06": {"s": 0.005, "p": 0.317}, "isotropic_a_MHz": {"HSE06": -9.58, "DD-PBE0": -9.66, "r²SCAN": -16.5, "PBEsol": -4.3}, "core's_part_of_a_in_HSE06_MHz": 25.7, "axial_b_MHz": {"HSE06": -30.3, "DD-PBE0": -30.9, "r²SCAN": -25.4, "PBEsol": -21.4}, "principal_values_in_HSE06_MHz": [-70.2, 21.0, 20.4], "axis_of_b_in_HSE06": "0.93 -0.02 -0.36", "quadrupole_coupling_eQVzz/h_MHz": {"HSE06": -6.51, "DD-PBE0": -6.68, "r²SCAN": -4.93, "PBEsol": -4.02}, "η_in_HSE06": 0.77}, {"nucleus": "²⁹Si", "count": 1, "place_Å": "1.73 0.02 2.47", "from_the_nearest_atom_with_the_most_spin_Å": 6.25, "neighbours": "4 O at 1.60 to 1.62 Å", "spin_on_each_atom": {"HSE06": -0.019, "DD-PBE0": -0.02, "r²SCAN": -0.015, "PBEsol": -0.009}, "spin_in_its_sphere_in_HSE06": {"s": -0.004, "p": -0.011, "d": -0.005}, "isotropic_a_MHz": {"HSE06": 15.2, "DD-PBE0": 15.8, "r²SCAN": 12.4, "PBEsol": 9.61}, "axial_b_MHz": {"HSE06": -0.15, "DD-PBE0": -0.17, "r²SCAN": -0.01, "PBEsol": -0.03}, "principal_values_in_HSE06_MHz": [15.4, 15.3, 14.9], "axis_of_b_in_HSE06": "1.00 0.06 0.03"}, {"nucleus": "¹⁷⁷Hf", "count": 1, "place_Å": "-1.68 -6.70 0.85", "from_the_nearest_atom_with_the_most_spin_Å": 2.09, "neighbours": "8 O at 2.03 to 2.29 Å", "spin_on_each_atom": {"HSE06": -0.013, "DD-PBE0": -0.013, "r²SCAN": -0.011, "PBEsol": -0.008}, "spin_in_its_sphere_in_HSE06": {"s": -0.001, "p": -0.001, "d": -0.012}, "isotropic_a_MHz": {"HSE06": -8.95, "DD-PBE0": -9.17, "r²SCAN": -7.96, "PBEsol": -6.13}, "axial_b_MHz": {"HSE06": -0.3, "DD-PBE0": -0.31, "r²SCAN": -0.27, "PBEsol": -0.21}, "principal_values_in_HSE06_MHz": [-9.55, -8.89, -8.42], "axis_of_b_in_HSE06": "-0.38 -0.53 0.76"}], "agreement_between_methods": {"about": "Each is against HSE06. The overlap is 1 − Σ|s − s′|/Σ(|s| + |s′|) over all atoms, and is 1 where their spins are the same. The counts and the mean are over the shells above that have a principal value of 5 MHz or more in HSE06, and the mean is of the changes' sizes, in the principal value whose axis lies nearest to that of HSE06's largest. DD-PBE0 has nearly HSE06's share of exact exchange in this host, so their agreement is little test.", "DD-PBE0": {"overlap_of_the_atoms'_spins": 0.98, "shells_with_the_same_sign_of_a": "8 of 8", "same_strongest_shell": true, "mean_change_in_the_largest_principal_value_percent": 2}, "r²SCAN": {"overlap_of_the_atoms'_spins": 0.89, "shells_with_the_same_sign_of_a": "8 of 8", "same_strongest_shell": true, "mean_change_in_the_largest_principal_value_percent": 13}, "PBEsol": {"overlap_of_the_atoms'_spins": 0.81, "shells_with_the_same_sign_of_a": "8 of 8", "same_strongest_shell": true, "mean_change_in_the_largest_principal_value_percent": 32}}, "host_crystal": {"space_group": "I4_1/amd", "primitive_cell_Å": ["3.2906 3.2906 2.9854", "-3.2906 -3.2906 2.9854", "3.2906 -3.2906 -2.9854"], "supercell_matrix": [[3, 1, 1], [-1, 0, 2], [-2, -3, -2]], "nearest_image_Å": 13.7}, "run_times": ["a rough start in PBEsol or PBEsol+U, an HSE06 relaxation, and the couplings in HSE06 and then in the three other methods, in VASP (180 atoms): 17,226 s on 16 vCPUs (Intel Xeon)."]}